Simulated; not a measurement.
{"formula": "PbFe12O19", "space_group": "P6_3/mmc", "property": "the band gap in LAK, TASK, mTASK or HLE17, semilocal stand-ins for a hybrid", "method": {"name": "a meta-GGA made for gaps, starting from the crystal as relaxed in r²SCAN+U (U = 2.5 eV on Fe)", "program": "VASP 6.6.1", "settings": {"functional": "mTASK"}, "run_in": "mTASK", "in_general": "Each meta-GGA is self-consistent on the ground state's structure and magnetic order, without spin–orbit coupling. Against measured gaps, our mean signed errors for s–p semiconductors and for insulators over 4.5 eV were: TASK +0.1 and −0.5 eV, mTASK +0.4 and +0.5, LAK −0.2 and −2.4, HLE17 −0.3 and −1.7, and r²SCAN −0.6 and −2.5. All were low for oxides with empty d shells, and TASK averaged −0.7 in oxides and fluorides. VASP gives the levels, and our own scripts find the band edges. Any check in GPAW calls Libxc through a wrapper of our own for LAK and HLE17, and makes some of its PAW files afresh.", "caveats": ["With Tl, Pb or Bi, mTASK's gaps lay 1.0 eV over the measured ones on average in our six tests, partly for want of spin–orbit coupling."]}, "notes": ["With Tl, Pb or Bi, mTASK's gaps lay 1.0 eV over the measured ones on average in our six tests, partly for want of spin–orbit coupling."], "structure": {"cell": {"a": 5.906, "c": 23.056}, "sites": [["Pb", "2c", "1/3", "2/3", 0.25], ["Fe", "2a", 0, 0, 0], ["Fe", "2b", 0, 0, 0.25], ["Fe", "4f", "1/3", "2/3", 0.5272], ["Fe", "4f", "1/3", "2/3", 0.6909], ["Fe", "12k", 0.1687, 0.3374, 0.1091], ["O", "4e", 0, 0, 0.152], ["O", "4f", "1/3", "2/3", 0.0552], ["O", "6h", 0.8178, 0.6356, 0.25], ["O", "12k", 0.1568, 0.3136, 0.5525], ["O", "12k", 0.4966, 0.9932, 0.1507]], "relaxed_in": "r²SCAN+U (U = 2.5 eV on Fe)", "starting_structure": "a calculated one from the Materials Project"}, "values": {"band_gap_in_mTASK_in_eV": 2.25, "excess_of_the_least_direct_gap_over_the_band_gap_in_mTASK_in_eV": 0.27}, "notes_on_the_results": {"notes": ["Band gap in mTASK, by VASP, on the structure and in the magnetic order that r²SCAN+U gave: 2.25 eV, from the top of the valence bands at Γ in the majority spin to the bottom of the conduction bands at Γ in the other. The least direct gap within one spin is 2.52 eV, at Γ.", "Band gap in r²SCAN+U itself, by our DFT code in the ground state: 1.88 eV, from the top of the valence bands at a point near k = (0.07, 0, 0) in the majority spin to the bottom of the conduction bands at Γ in the other. Here k is in the reciprocal axes of the conventional cell.", "Moments within atomic spheres in mTASK: Fe 3.83 to 4.04 μB (r²SCAN+U has 3.75 to 3.96), O 0.03 to 0.38 μB (r²SCAN+U has 0.02 to 0.38)."]}, "run_times": {"this_calculation": ["VASP, mTASK ground state and band-edge search, including its r²SCAN start (64 atoms, 16 k-points, spin-polarised): 5.2 h on 16 vCPUs (Intel Xeon)."]}}